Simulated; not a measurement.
{"formula": "CoCu3Be4", "space_group": "P4/mmm", "property": "Bader charges", "method": {"name": "r²SCAN, with Bader's analysis of the density", "program": "our DFT code", "known_error": "In our tests on over 100 crystals, our DFT code's and VASP's mean charges of an element differed by 0.01 e in the median, and by about 0.3 e at most, in perchlorates, where our DFT code's match a calculation with all the electrons."}, "notes": ["Sites are numbered by element in the order of the structure's list, and are given only where an element's atoms differ by 0.05 e or more.", "A Bader charge is not an oxidation state: in a salt it's usually smaller, and in an alloy it also counts how the atoms share the space.", "Our own script averages the atoms' charges, and gives any maximum of the density on a bond between two like atoms of a non-metal or metalloid to those atoms.", "Electrons between the atoms, as in an electride, count as an atom's unless the density has a maximum there.", "The remaining notes are on the crystal's structure and ground state.", "r²SCAN puts the magnetic metals Cr, Fe and Co too low in energy beside many of their compounds, so one that has been made can seem unstable, most of all where that element is among its competing phases."], "values": {"mean_charges_e": {"Co": -2.16, "Cu": -1.26, "Be": 1.48}, "charges_of_unlike_sites_e": {"Cu1": -1.54, "Cu2": -1.12, "Be1": 1.53, "Be2": 1.43}, "mean_basin_volumes_Å3": {"Co": 17.1, "Cu": 15.8, "Be": 2.4}}, "structure": {"cell": {"a": 2.628, "c": 10.745}, "sites": [["Co", "1a", 0, 0, 0], ["Cu", "1b", 0, 0, 0.5], ["Cu", "2g", 0, 0, 0.243], ["Be", "2h", 0.5, 0.5, 0.1093], ["Be", "2h", 0.5, 0.5, 0.3751]], "relaxed_in": "r²SCAN", "starting_structure": "a calculated one from the Alexandria database"}, "ground_state": {"method": "r²SCAN", "program": "our DFT code", "energy_above_hull_meV_per_atom": 6, "magnetic_order": "none"}, "run_times": {"this_property": ["Our DFT code, r²SCAN single point with Bader charges (8 atoms, 1,176 k-points): 24 s on 4 vCPUs (Intel Xeon)."]}}